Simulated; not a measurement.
{"formula": "ScTi4N5", "space_group": "Immm", "property": "plasma frequency and Fermi velocity", "method": {"name": "r²SCAN", "program": "The DFT code and BoltzTraP2 26.3.1", "known_error": "In our tests on 28 metals, its plasma frequencies missed the measured ones by 13% in the median and were mostly too high, most of all in the magnets Fe and FeSn, at 1.7 and 2.6 times the measured."}, "notes": ["BoltzTraP2 interpolated the bands from 850 irreducible k-points. The sums over the Fermi surface are at 300 K, without spin–orbit coupling. The plasma frequency is Drude's, unscreened. All electrons are taken to have one mean free path λ, which isn't calculated. Correlations that make electrons heavier are left out."], "values": {"plasma_frequency_eV": 5.92, "rms_fermi_velocity_1e5_m_per_s": 5.96, "resistivity_times_mean_free_path_1e-16_ohm_m2": 8.79, "lowest_plasma_frequency_eV": 4.96, "highest_plasma_frequency_eV": 6.95, "resistivity_times_mean_free_path_along_best_axis_1e-16_ohm_m2": 6.61, "resistivity_times_mean_free_path_along_worst_axis_1e-16_ohm_m2": 12.0}, "structure": {"cell": {"a": 3.025, "b": 4.285, "c": 15.128}, "sites": [["Sc", "2a", 0, 0, 0], ["Ti", "4i", 0, 0, 0.2028], ["Ti", "4i", 0, 0, 0.3975], ["N", "2d", 0.5, 0, 0.5], ["N", "4j", 0.5, 0, 0.1044], ["N", "4j", 0.5, 0, 0.3001]], "relaxed_in": "r²SCAN", "starting_structure": "a calculated one from the Alexandria database"}, "ground_state": {"method": "r²SCAN", "program": "dft", "energy_above_hull_meV_per_atom": 13, "magnetic_order": "none"}, "notes_on_the_results": {"notes": ["The plasma frequency is 6.95 eV along b, 5.69 along a and 4.96 along c, with a root mean square of 5.92. On their own k-mesh, these sums have 0.37 states per eV and atom at the Fermi level.", "The resistivity times λ is 6.61 × 10⁻¹⁶ Ω m² along b, 9.40 along a and 12.0 along c, with a harmonic mean of 8.79."]}, "run_times": {"this_property": ["r²SCAN single point with band energies (10 atoms, 480 k-points, bands at 128 k-points): 12 s on 4 vCPUs (AMD EPYC).", "r²SCAN single point with band energies, 4 runs (10 atoms, 480 k-points): from 8 s (bands at 346 k-points) to 12 s (bands at 850 k-points) on 16 vCPUs, summing to 38 s.", "BoltzTraP2, band interpolation and Boltzmann transport, 3 runs (10 atoms): from 5 s (6 bands, 128 irreducible k-points) to 9 s (7 bands, 850 irreducible k-points) on 4 vCPUs (AMD EPYC), summing to 20 s.", "Together these used 12 vCPU-minutes."]}}